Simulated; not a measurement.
{"formula": "InSbSe", "space_group": "Cm", "property": "relaxed structure and formation energy", "method": {"name": "r²SCAN+rVV10", "program": "dft", "known_error": "On layered crystals in our tests, it missed measured formation enthalpies by 0.08 eV per atom and volumes by 1.9% on average. Its competing phases and elements may have used any of our builds. Put on one zero, their energies agreed within 0.13 meV per atom in nine of ten, but about one magnetic run in fifty ended in another state."}, "notes": ["A learned potential took the relaxation's first steps, and DFT finished it. No distortion of lower symmetry was looked for, except any that an order of spins or orbitals brings, so the crystal may be unstable against one.", "The values with spin–orbit coupling rest on a further run, with no atom moved. All the others leave it out.", "The hull is built from a list of measured and predicted phases of these elements, in the same method. Most of those were relaxed by a learned potential and then loosely by DFT, which in a few left the potential's cell as it was.", "A label such as In1 counts that element's sites, in the structure's order.", "The formation energy is relative to fcc In, rhombohedral Sb and trigonal Se.", "The gap in r²SCAN+rVV10 is typically 20 to 30% too narrow, by our tests."], "structure": {"cell": {"a": 15.952, "b": 4.063, "c": 6.801, "beta": 114.14}, "sites": [["In", "2a", 0, 0, 0], ["In", "2a", 0.4903, 0, 0.4518], ["Sb", "2a", 0.1882, 0, 0.2714], ["Sb", "2a", 0.6816, 0, 0.5589], ["Se", "2a", 0.4206, 0, 0.7426], ["Se", "2a", 0.8943, 0, 0.2162]], "relaxed_in": "r²SCAN+rVV10", "before_relaxation": {"source": "a calculated one from the Alexandria database", "space_group": "Cm", "cell": {"a": 16.575, "b": 4.12, "c": 6.976, "beta": 114.67}, "sites": [["In", "2a", 0, 0, 0], ["In", "2a", 0.4903, 0, 0.4497], ["Sb", "2a", 0.1842, 0, 0.2759], ["Sb", "2a", 0.6774, 0, 0.5572], ["Se", "2a", 0.4237, 0, 0.74], ["Se", "2a", 0.8969, 0, 0.2132]]}}, "values": {"formation_energy_eV_per_atom": -0.407, "energy_above_hull_meV_per_atom": 29, "cohesive_energy_eV_per_atom": 3.12, "band_gap_eV": 1.21, "gap_is_direct": false, "least_direct_gap_eV": 1.64, "density_g_per_cm3": 5.21, "volume_Å3_per_atom": 33.52, "magnetic_order": "none", "formation_energy_with_spin_orbit_eV_per_atom": -0.406, "band_gap_with_spin_orbit_eV": 1.16, "least_direct_gap_with_spin_orbit_eV": 1.5, "dimensions_of_bonding": 2, "is_polar": true, "nearest_neighbours_Å": {"In–Se": 2.64, "In–Sb": 2.81}, "neighbours": {"In1": "3 Se (2 at 2.64 and 1 at 2.65 Å) and 1 Sb at 2.81 Å [InSe₃Sb, with angles of 97, 100, 113 and 122°]", "In2": "3 Se (1 at 2.64 and 2 at 2.65 Å) and 1 Sb at 2.83 Å [InSe₃Sb tetrahedron, angles 98 to 123°]", "Sb1": "1 In at 2.81 Å and 2 Sb at 2.85 Å", "Sb2": "1 In at 2.83 Å and 2 Sb at 2.85 Å", "Se1": "3 In at 2.64 Å [SeIn₃ trigonal pyramid]", "Se2": "3 In at 2.65 Å [SeIn₃ trigonal pyramid]"}, "shortest_distances_of_other_pairs_Å": {"In–In": 3.74}, "lowest_mixture_of_other_formulas": [{"formula": "InSe", "space_group": "R3m", "share_of_atoms": 0.667, "formation_energy_eV_per_atom": -0.654, "structure_is_from": "the Materials Project"}, {"formula": "Sb", "share_of_atoms": 0.333}], "energy_above_that_mixture_meV_per_atom": 29}, "notes_on_the_results": {"notes": ["Through its 3 Se, each In shares corners with 6 In (In–Se–In 90 to 105°). That count leaves out Sb.", "The strongest bonds, judged by their lengths, form layers, and the shortest contact between those is Sb–Se at 3.78 Å.", "Another structure of this formula, one from Alexandria in space group Pm, lies 1 meV per atom below the crystal, which counts as a tie, and has nearly the same volume.", "No moments survive from a start with parallel spins.", "The band gap is indirect, from a point near k = (0.42, 0, −0.41) to Γ. The least direct gap lies at a point near k = (0.07, 0, −0.08). Here k is in the reciprocal axes of the conventional cell."]}, "run_times": {"relaxation_and_ground_state": ["The learned potential PET-MAD, first guess at the structure, which DFT may not use (6 atoms): 17 s on 4 vCPUs (AMD EPYC).", "r²SCAN+rVV10 single point, 2 runs (6 atoms): 8 s (36 k-points) and 12 s (48 k-points, spin-polarised) on 4 vCPUs (AMD EPYC).", "r²SCAN+rVV10 relaxation (6 atoms, 48 k-points, 8 steps): 21 s on 4 vCPUs (AMD EPYC).", "r²SCAN+rVV10 relaxation (6 atoms, 192 k-points, 7 steps): 16 s on 16 vCPUs (AMD EPYC).", "r²SCAN+rVV10 single point with band energies, 3 runs (6 atoms, 48 k-points): from 9 s (bands at 17 k-points) to 14 s (bands at 91 k-points) on 4 vCPUs (AMD EPYC), summing to 32 s.", "r²SCAN+rVV10+SOC single point with band energies (6 atoms, 36 k-points, bands at 14 k-points): 9 s on 16 vCPUs (AMD EPYC).", "Together these used 13 vCPU-minutes."]}}